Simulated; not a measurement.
{"formula": "BaCu2F8", "space_group": "C2", "property": "Raman spectrum", "method": {"name": "harmonic modes at Γ, from force constants, Born charges and Raman tensors by perturbation theory in r²SCAN, with Placzek's formula for a powder's areas at 532 nm and 300 K, off resonance", "program": "The DFT code, with our own scripts for the modes, their symmetries and their areas", "known_error": "In our tests on 40 insulators, half of 110 measured Raman lines were met within 1.4%, and nine in ten within 7%; the line of largest area was the one that is measured strongest in 8 of 10 crystals (whose spectra we took from memory), and no efficiency was set against a measured one."}, "notes": ["Strongest means of largest area. Widths aren't calculated, and a narrow line may stand taller.", "Only a few kinds of bond are examined in naming a mode's motion, so it may also stretch others.", "Copper's filled 3d levels lie too high in r²SCAN, which often makes the gap far too narrow, so the electrons' response may be several times too large.", "Stability away from Γ wasn't calculated.", "The remaining notes are on the crystal's structure and ground state.", "In our tests on oxides and fluorides of Cu or Ag that is beyond divalent, the gap in r²SCAN was typically 45 to 65% narrower than HSE06's, which may itself be too wide."], "caution": "Some of these results are doubtful; see the notes after them.", "values": {"lines_allowed_by_symmetry": 30, "strongest_line_cm-1": 91, "strongest_line_percent_of_area": 24, "strongest_line_efficiency_1e-9_per_cm_per_sr": 15000, "total_efficiency_1e-9_per_cm_per_sr": 64000, "lines": [{"frequency_cm-1": 67, "symmetry": "A", "area_percent_of_strongest": 2, "kinetic_energy_and_motion": "F 95%; turns CuF₄ groups"}, {"frequency_cm-1": 70, "symmetry": "B", "area_percent_of_strongest": 45, "kinetic_energy_and_motion": "F 77%, Ba 19%; turns CuF₄ groups"}, {"frequency_cm-1": 83, "symmetry": "A", "area_percent_of_strongest": 51, "kinetic_energy_and_motion": "Ba 55%, F 29%, Cu 16%"}, {"frequency_cm-1": 91, "symmetry": "A", "area_percent_of_strongest": 100, "kinetic_energy_and_motion": "F 87%; turns CuF₄ groups"}, {"frequency_cm-1": 101, "symmetry": "B", "area_percent_of_strongest": 12, "kinetic_energy_and_motion": "Ba 46%, F 43%"}, {"frequency_cm-1": 116, "symmetry": "B", "area_percent_of_strongest": 4, "kinetic_energy_and_motion": "Ba 57%, F 29%"}, {"frequency_cm-1": 126, "symmetry": "A", "area_percent_of_strongest": 13, "kinetic_energy_and_motion": "F 62%, Cu 37%; shifts CuF₄ groups"}, {"frequency_cm-1": 144, "symmetry": "A", "area_percent_of_strongest": 4, "kinetic_energy_and_motion": "F 55%, Cu 43%; shifts CuF₄ groups"}, {"frequency_cm-1": 150, "symmetry": "B", "area_percent_of_strongest": 2, "kinetic_energy_and_motion": "F 94%; turns CuF₄ groups"}, {"frequency_cm-1": 156, "symmetry": "B", "area_percent_of_strongest": "<1", "kinetic_energy_and_motion": "Cu 57%, F 40%; shifts CuF₄ groups"}, {"frequency_cm-1": 172, "symmetry": "A", "area_percent_of_strongest": 1, "kinetic_energy_and_motion": "F 98%; turns CuF₄ groups"}, {"frequency_cm-1": 196, "symmetry": "B", "area_percent_of_strongest": 1, "kinetic_energy_and_motion": "F 96%; bends CuF₄ groups"}, {"frequency_cm-1": 202, "symmetry": "B", "area_percent_of_strongest": 1, "kinetic_energy_and_motion": "F 98%; turns CuF₄ groups"}, {"frequency_cm-1": 215, "symmetry": "A", "area_percent_of_strongest": "<1", "kinetic_energy_and_motion": "F 89%; bends CuF₄ groups"}, {"frequency_cm-1": 267, "symmetry": "A", "area_percent_of_strongest": "<1", "kinetic_energy_and_motion": "F 60%, Cu 39%; bends CuF₄ groups"}, {"frequency_cm-1": 276, "symmetry": "B", "area_percent_of_strongest": "<1", "kinetic_energy_and_motion": "F 64%, Cu 35%; bends CuF₄ groups"}, {"frequency_cm-1": 288, "symmetry": "B", "area_percent_of_strongest": "<1", "kinetic_energy_and_motion": "F 80%, Cu 20%; bends CuF₄ groups"}, {"frequency_cm-1": 295, "symmetry": "A", "area_percent_of_strongest": 8, "kinetic_energy_and_motion": "F 85%; bends CuF₄ groups"}, {"frequency_cm-1": 306, "symmetry": "A", "area_percent_of_strongest": 16, "kinetic_energy_and_motion": "F 98%; bends CuF₄ groups"}, {"frequency_cm-1": 308, "symmetry": "B", "area_percent_of_strongest": 7, "kinetic_energy_and_motion": "F 98%; bends CuF₄ groups"}, {"frequency_cm-1": 319, "symmetry": "B", "area_percent_of_strongest": 1, "kinetic_energy_and_motion": "F 85%; bends CuF₄ groups"}, {"frequency_cm-1": 322, "symmetry": "A", "area_percent_of_strongest": 1, "kinetic_energy_and_motion": "F 81%, Cu 19%; bends CuF₄ groups"}, {"frequency_cm-1": 481, "symmetry": "A", "area_percent_of_strongest": 49, "kinetic_energy_and_motion": "F 100%; stretches Cu–F"}, {"frequency_cm-1": 482, "symmetry": "B", "area_percent_of_strongest": 4, "kinetic_energy_and_motion": "F 100%; stretches Cu–F antisymmetrically"}, {"frequency_cm-1": 543, "symmetry": "A", "area_percent_of_strongest": 40, "kinetic_energy_and_motion": "F 100%; stretches Cu–F"}, {"frequency_cm-1": 553, "symmetry": "B", "area_percent_of_strongest": 57, "kinetic_energy_and_motion": "F 100%; stretches Cu–F symmetrically"}, {"frequency_cm-1": 634, "symmetry": "B", "area_percent_of_strongest": "<1", "kinetic_energy_and_motion": "F 62%, Cu 38%; stretches Cu–F antisymmetrically"}, {"frequency_cm-1": 637, "symmetry": "A", "area_percent_of_strongest": "<1", "kinetic_energy_and_motion": "F 62%, Cu 38%; stretches Cu–F antisymmetrically"}, {"frequency_cm-1": 644, "symmetry": "B", "area_percent_of_strongest": "<1", "kinetic_energy_and_motion": "F 59%, Cu 41%; stretches Cu–F antisymmetrically"}, {"frequency_cm-1": 653, "symmetry": "A", "area_percent_of_strongest": "<1", "kinetic_energy_and_motion": "F 62%, Cu 38%; stretches Cu–F antisymmetrically"}], "optical_modes_by_where_symmetry_allows_them": {"Raman and infrared": "15A + 15B"}, "mean_electronic_permittivity": 3.5}, "structure": {"cell": {"a": 12.422, "b": 5.166, "c": 5.544, "beta": 112.14}, "sites": [["Ba", "2a", 0, 0, 0], ["Cu", "4c", 0.2479, 0.0694, 0.7447], ["F", "4c", 0.1072, 0.1801, 0.6924], ["F", "4c", 0.1096, 0.4564, 0.1944], ["F", "4c", 0.1922, 0.9054, 0.4419], ["F", "4c", 0.1947, 0.7482, 0.9613]], "relaxed_in": "r²SCAN", "starting_structure": "a calculated one from the Alexandria database"}, "ground_state": {"method": "r²SCAN", "program": "dft", "energy_above_hull_meV_per_atom": 64, "magnetic_order": "none"}, "notes_on_the_results": {"notes": ["In the vibration at 91 cm⁻¹, with the largest move of an atom taken as 0.1 Å, the first-order changes of length include −0.02 to +0.05 Å for Ba–F (2.69 to 3.13 Å long, and changing most at 2.82).", "For the three strongest lines, the sites with at least 15% of the kinetic energy are: F1 (35%) and F4 (26%) in the A line at 91 cm⁻¹; F4 (31%), F3 (30%), F2 (22%) and F1 (16%) in the B line at 553 cm⁻¹; Ba (55%), Cu (16%) and F4 (16%) in the A line at 83 cm⁻¹. An element's sites are numbered in the structure's order.", "With a least direct gap of only 1.36 eV in r²SCAN, the Raman strengths are rough, and in our test a gap of 1.2 eV gave ZnO the wrong strongest line. They grow fast as a gap narrows, so any error in the gap shows in them, and a laser of 2.33 eV that is near the real gap, or above it, gives other strengths, by resonance.", "Polar modes are given at their transverse frequencies, with only the Raman area that is scattered within about 15 cm⁻¹ of those. Their longitudinal and oblique waves scatter at other frequencies, up to 686 cm⁻¹, and are left out of the lines, the total and the shares."]}, "run_times": {"this_property": ["r²SCAN DFPT Γ-point phonons, permittivity and Born charges with their ground state (11 atoms, 128 k-points, further k-points of its own for the field's response): 59 s on 16 vCPUs (AMD EPYC).", "r²SCAN DFPT Raman tensors and χ⁽²⁾ with their ground state (11 atoms, 100 k-points, 180-point k-mesh for the density and further k-points of its own for the field's response): 82 s on 16 vCPUs (AMD EPYC).", "Together these used 38 vCPU-minutes."]}}